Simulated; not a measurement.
{"formula": "Cu3RhO6", "space_group": "R3", "property": "electric field gradients and quadrupole couplings", "method": {"name": "r²SCAN", "program": "dft", "known_error": "In our tests on 74 crystals, none a known magnet or with a U, 83 quadrupole couplings lay typically 10% from the measured ones, but small ones can be far off, and in four salts with nearly degenerate d orbitals Fe's Mössbauer splittings were mostly 1.6 to 3 times too large."}, "notes": ["The gradients are for atoms at rest. Vzz is the tensor's principal value of largest size. A coupling is the size of eQVzz/h, for the isotope's tabulated quadrupole moment Q (Stone, IAEA, INDC(NDS)-0833, 2021). A site's number counts its element's sites in the structure's order.", "The gradients are those of the magnetic state, whose order, uneven filling of the orbitals or slight distortion can give a site a gradient or an asymmetry that the structure's symmetry forbids. Where it makes a site's atoms differ, the largest is given. An NQR line leaves out the hyperfine field of that order, which would split it.", "The remaining notes are on the crystal's structure and ground state.", "r²SCAN can choose the wrong magnetic order, or give one to a crystal that really has none."], "caution": "The crystal's structure or ground state is in some doubt; see the notes after the results.", "values": {"sites": {"Cu1": {"Vzz_1e21_V_per_m2": 0.32, "asymmetry": 0.0, "Vzz_axis": "along c", "isotope": "63Cu", "quadrupole_coupling_size_MHz": 1.71, "highest_NQR_line_MHz": 0.854}, "Cu2": {"Vzz_1e21_V_per_m2": 0.46, "asymmetry": 0.0, "Vzz_axis": "along c", "isotope": "63Cu", "quadrupole_coupling_size_MHz": 2.47, "highest_NQR_line_MHz": 1.23}, "Cu3": {"Vzz_1e21_V_per_m2": -0.29, "asymmetry": 0.0, "Vzz_axis": "along c", "isotope": "63Cu", "quadrupole_coupling_size_MHz": 1.52, "highest_NQR_line_MHz": 0.761}, "Rh": {"Vzz_1e21_V_per_m2": -2.99, "asymmetry": 0.0}, "O1": {"Vzz_1e21_V_per_m2": -6.37, "asymmetry": 0.27, "isotope": "17O", "quadrupole_coupling_size_MHz": 3.94, "highest_NQR_line_MHz": 1.17}, "O2": {"Vzz_1e21_V_per_m2": -7.33, "asymmetry": 0.43, "isotope": "17O", "quadrupole_coupling_size_MHz": 4.54, "highest_NQR_line_MHz": 1.32}}}, "structure": {"cell": {"a": 5, "c": 13.481}, "sites": [["Cu", "3a", 0, 0, 0], ["Cu", "3a", 0, 0, 0.1998], ["Cu", "3a", 0, 0, 0.4952], ["Rh", "3a", 0, 0, 0.6934], ["O", "9b", 0.0066, 0.7004, 0.5962], ["O", "9b", 0.027, 0.3617, 0.7625]], "relaxed_in": "r²SCAN", "starting_structure": "a calculated one from the Alexandria database"}, "ground_state": {"method": "r²SCAN", "program": "dft", "energy_above_hull_meV_per_atom": 58, "magnetic_order": "ferrimagnetic"}, "notes_on_the_results": {"notes": ["By Löwdin's projections, Cu1's d orbitals hold 9.09 electrons, and dxy + dx²−y² − (dxz + dyz)/2 − dz² is 0.00, with z along the axis of Vzz; Cu2's d orbitals hold 9.13 electrons, and dxy + dx²−y² − (dxz + dyz)/2 − dz² is −0.02, with z along the axis of Vzz; Cu3's d orbitals hold 9.11 electrons, and dxy + dx²−y² − (dxz + dyz)/2 − dz² is −0.03, with z along the axis of Vzz. These counts move charge from anions to cations, so they compare only between sites with like neighbours, and to about 0.03 electron. A positive imbalance makes Vzz more positive, but uneven p orbitals, which aren't counted, often outweigh it.", "The remaining notes are on the crystal's structure and ground state.", "Without a U, the gap in r²SCAN of a compound with moments on an open d shell can be several times too narrow."]}, "run_times": {"this_property": ["r²SCAN single point with electric field gradients (10 atoms, 432 k-points, spin-polarised): 66 s on 4 vCPUs (AMD EPYC).", "r²SCAN single point (10 atoms, 432 k-points, spin-polarised): 90 s on 4 vCPUs (AMD EPYC).", "Together these used 10 vCPU-minutes."]}}